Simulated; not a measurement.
{"formula": "Cu2HgGeS4", "space_group": "I-42m", "property": "barrier to an ion's migration", "of": {"ion": "Cu", "charge": 1, "mechanism": "interstitial", "path": "the easiest that leads in all three directions"}, "method": {"name": "r²SCAN in a supercell, on paths from nudged elastic bands in the learned potential PET-MAD", "program": "The DFT code, with UPET 0.3.1 and ASE 3.30 for the paths", "known_error": "For insulators' own interstitials we have compared only four barriers with measurements, and plain r²SCAN was 0.2 to 0.4 eV too low for F in three fluorites, and 0.06 for Ag in AgBr."}, "notes": ["The barrier is the least energy, above the lowest form of one isolated interstitial, at which the hops that were found join into one network in three directions. The energy to make the interstitial, its binding to other defects, and zero-point motion are left out.", "The supercell has 64 atoms and repeats every 11.0 Å, with the crystal's lattice held. The interstitial is made by adding Cu⁺, against a uniform background charge, so no polaron goes with it.", "The potential's own values, the hops' lengths, the neighbours at the saddle and the size corrections come from structures that the learned potential PET-MAD relaxed and DFT didn't. The potential was trained on r²SCAN, and has no notion of charge.", "Each energy has its own size correction, for the strain between the defect and its periodic copies, which the potential finds in a cell of 320 atoms.", "Fixed settings of the search for hops, unless a run says otherwise: BFGS relaxes the defect's forms to 0.015 eV/Å or for 150 steps, whichever comes first. A band starts with 5 to 9 images between its ends, and has springs of 1 eV/Å² and the improved tangent. FIRE moves it to 0.3 eV/Å or for 25 steps, and then, with its top image climbing and looser limits for the others, to 0.04 eV/Å or for 80 steps. A band that passes a resting place is split there. A top image that hasn't settled is then moved on its own, by BFGS. A hop is given up if its ends relax to other places, if over 0.12 eV/Å is left on its top image, or if an atom jumps over 2.2 Å between images. In a larger cell BFGS relaxes each form and saddle to 0.01 eV/Å or for 110 steps, with a saddle kept from moving along its band. Any band still running 120 minutes into the search is stopped, and so is any relaxation at 180 minutes.", "Fixed settings of DFT's correction of a hop: it takes up to 10 quasi-Newton steps, which start from the potential's force constants and move no atom over 0.2 Å. They end once the next is predicted to change the energy by under 0.02 eV, or 0.06 after the last that is allowed, and that change is added. A saddle whose first forces reach 0.15 eV/Å (rms) is also tested by a step off it, if any step is left.", "The values leave out spin–orbit coupling.", "The remaining notes are on the crystal's structure and ground state.", "The ground state's two gaps alone don't show whether spin–orbit coupling has inverted the bands.", "r²SCAN puts Cu's and Ag's filled d levels too high, so such a compound's gap is typically 0.6 to 1.1 eV too narrow, and can close."], "caution": "Some of these results are doubtful; see the notes after them.", "values": {"barrier_in_all_three_directions_eV": 0.47, "hops_calculated_in_DFT": [{"between": "form B and form B", "atoms_move_by_Å": [2.62, 2.62], "saddle_above_the_lowest_form_eV": 0.38}, {"between": "form A and form A", "atoms_move_by_Å": [2.83, 2.83], "saddle_above_the_lowest_form_eV": 0.38}, {"between": "form A and form B", "atoms_move_by_Å": [2.83, 2.62], "saddle_above_the_lowest_form_eV": 0.39}, {"between": "form B and form D", "atoms_move_by_Å": [3.33, 1.32], "saddle_above_the_lowest_form_eV": 0.46}, {"between": "form A and form C", "atoms_move_by_Å": [2.83, 2.76], "saddle_above_the_lowest_form_eV": 0.47}, {"between": "form A and form C", "atoms_move_by_Å": [2.83, 2.76], "saddle_above_the_lowest_form_eV": 0.47}, {"between": "form B and form C", "atoms_move_by_Å": [2.77, 2.62], "saddle_above_the_lowest_form_eV": 0.48}, {"between": "form C and form D", "atoms_move_by_Å": [1.89, 1.26], "saddle_above_the_lowest_form_eV": 0.48}, {"between": "form A and form C", "atoms_move_by_Å": [2.83, 2.77], "saddle_above_the_lowest_form_eV": 0.48}, {"between": "form C and form D", "atoms_move_by_Å": [2.45, 1.26], "saddle_above_the_lowest_form_eV": 0.53}], "energy_above_the_lowest_form_eV": {"form A": 0.0, "form B": 0.2}, "neighbours_of_the_ion_that_moves_farthest": {"at_the_limiting_saddle": "3 S at 2.23 to 2.31 Å and 1 Cu at 2.48 Å", "nearest_other_atom_there": "S at 3.03 Å", "nearest_S_there_had_they_not_moved": "2.14 to 2.24 Å"}, "size_correction_in_the_barrier_eV": 0.0, "by_the_learned_potential_alone": {"barrier_in_all_three_directions_eV": 0.44, "energies_along_the_limiting_hop_without_size_correction_eV": [0.0, 0.11, 0.3, 0.35, 0.34, 0.39, 0.47, 0.46, 0.48, 0.38, 0.23], "limiting_hop_bows_by_Å": 0.5}}, "structure": {"cell": {"a": 5.507, "c": 10.492}, "sites": [["Cu", "4d", 0, 0.5, 0.25], ["Hg", "2a", 0, 0, 0], ["Ge", "2b", 0, 0, 0.5], ["S", "8i", 0.2251, 0.2251, 0.365]], "relaxed_in": "r²SCAN", "starting_structure": "a measured one from the Crystallography Open Database"}, "ground_state": {"method": "r²SCAN", "program": "dft", "energy_above_hull_meV_per_atom": 0, "magnetic_order": "none"}, "notes_on_the_results": {"notes": ["As the potential relaxes it, without DFT, the interstitial can rest in several forms. Form A is at (0.00, 0.31, 0.00), with 2 S at 2.16 Å and 1 Hg at 2.58 Å. Form B, which is 0.10 eV higher, is at (0.00, 0.50, 0.00), with 4 S at 2.41 to 2.45 Å and 2 Ge at 2.86 Å. Form C, which is 0.27 eV higher, is at (0.50, 0.50, 0.28), with 4 S at 2.35 to 2.39 Å and 1 Hg at 2.67 Å. Form D, which is 0.43 eV higher, is a pair of Cu atoms 2.36 Å apart, in place of one on a site of Cu.", "For the lowest interstitial, the limiting saddle, the other form and the other saddles, DFT's energy is that of a structure which the potential relaxed and DFT didn't, since DFT's forces on it were already small.", "On the potential's interstitial and saddle, r²SCAN found forces of 0.03 eV/Å (rms), so small that the energy to be gained by relaxing was only estimated.", "The easiest path, which crosses the crystal along c, takes 0.38 eV, by a calculation that rests partly on structures which only the potential relaxed.", "In the supercell the potential has 0.31 eV for the saddle that limits its own easiest path, and on the same structures, with no atom moved, a second potential, PET-OMat, has 0.30 eV.", "The search follows a limited number of forms and hops, and can miss a lower path. Of 27 candidate hops, 24 were followed to a saddle, and 6 of those proved to be several hops in a row."]}, "run_times": {"this_property": ["The learned potential PET-MAD, relaxations and nudged elastic bands for an interstitial's hops (65 atoms, at least 24 paths, minima and saddles relaxed again with 321 atoms): 25 min on 16 vCPUs (AMD EPYC).", "The learned potential PET-MAD, finite-difference Hessian to precondition DFT's steps, 12 runs (65 atoms): 34 to 38 s each on 4 vCPUs (Intel Xeon), summing to 7.2 min.", "r²SCAN single point, 12 runs (65 atoms, 9 k-points, charged cell): 20 to 32 s each on 16 vCPUs, summing to 5.3 min.", "Together these used 8.7 vCPU-hours."]}}